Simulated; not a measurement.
{"formula": "CrPd5", "space_group": "P-62m", "property": "electric field gradients and quadrupole couplings", "method": {"name": "r²SCAN", "program": "our DFT code", "known_error": "In our tests on 74 crystals, none a known magnet or with a U, 83 quadrupole couplings lay typically 10% from the measured ones, but small ones can be far off, and in four salts with nearly degenerate d orbitals Fe's Mössbauer splittings were mostly 1.6 to 3 times too large."}, "notes": ["The gradients are for atoms at rest. Vzz is the tensor's principal value of largest size. A coupling is the size of eQVzz/h, for the isotope's tabulated quadrupole moment Q (Stone, IAEA, INDC(NDS)-0833, 2021). A site's number counts its element's sites in the structure's order.", "The gradients are those of the magnetic state, whose order, uneven filling of the orbitals or slight distortion can give a site a gradient or an asymmetry that the structure's symmetry forbids. Where it makes a site's atoms differ, the largest is given. An NQR line leaves out the hyperfine field of that order, which would split it.", "The remaining notes are on the crystal's structure and ground state.", "r²SCAN puts the magnetic metals Cr, Fe and Co too low in energy beside many of their compounds, so one that has been made can seem unstable, most of all where that element is among its competing phases.", "r²SCAN can give a metal moments that are too large, or that the real one lacks, and can choose the wrong order."], "caution": "Some of these results are doubtful; see the notes after them.", "values": {"sites": {"Cr": {"Vzz_1e21_V_per_m2": -0.22, "asymmetry": 0.0, "Vzz_axis": "along c", "isotope": "53Cr", "quadrupole_coupling_size_MHz": 0.809, "highest_NQR_line_MHz": 0.404}, "Pd1": {"Vzz_1e21_V_per_m2": -3.91, "asymmetry": 0.0, "isotope": "105Pd", "quadrupole_coupling_size_MHz": 62.3, "highest_NQR_line_MHz": 18.7}, "Pd2": {"Vzz_1e21_V_per_m2": -0.74, "asymmetry": 0.88, "isotope": "105Pd", "quadrupole_coupling_size_MHz": 11.8, "highest_NQR_line_MHz": 3.18}}}, "structure": {"cell": {"a": 4.755, "c": 4.553}, "sites": [["Cr", "1a", 0, 0, 0], ["Pd", "2c", "1/3", "2/3", 0], ["Pd", "3g", 0.3332, 0, 0.5]], "relaxed_in": "r²SCAN", "starting_structure": "a calculated one from the Alexandria database"}, "ground_state": {"method": "r²SCAN", "program": "our DFT code", "energy_above_hull_meV_per_atom": 37, "magnetic_order": "antiferromagnetic"}, "notes_on_the_results": {"notes": ["By Löwdin's projections, Cr's d orbitals hold 4.79 electrons, and dxy + dx²−y² − (dxz + dyz)/2 − dz² is −0.01, with z along the axis of Vzz. These counts move charge from anions to cations, so they compare only between sites with like neighbours, and to about 0.03 electron. A positive imbalance makes Vzz more positive, but uneven p orbitals, which aren't counted, often outweigh it.", "The gradient at Pd1 and Pd2 is what is left of large parts that cancel. In our repeats of gradients over 0.3 × 10²¹ V/m² that passed our other checks, our DFT code's and VASP's sizes differed by over a quarter at 3 of 36 sites of Pd and 12 of 55 of Pt.", "At Pd1 and Pd2, a coarser mesh of k-points may change the gradient by up to a quarter, or by 0.04 × 10²¹ V/m² where it is small.", "Where the asymmetry is near 1, Vzz's sign and axis say little."]}, "run_times": {"this_property": ["Our DFT code, r²SCAN single point with electric field gradients, 2 runs (12 atoms, spin-polarised): 24 s (726 k-points) and 36 s (1,372 k-points) on 16 vCPUs (AMD EPYC).", "Our DFT code, r²SCAN single point (12 atoms, 726 k-points, spin-polarised): 34 s on 16 vCPUs (AMD EPYC).", "Together these used 25 vCPU-minutes."]}}